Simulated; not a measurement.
{"formula": "CaIr6Si4", "space_group": "P-6m2", "property": "electric field gradients and quadrupole couplings", "method": {"name": "r²SCAN", "program": "dft", "known_error": "These runs use's own PAW data, which differ from the ground state's."}, "notes": ["The gradients are for atoms at rest. Vzz is the tensor's principal value of largest size. A coupling is the size of eQVzz/h, for the isotope's tabulated quadrupole moment Q (Stone, IAEA, INDC(NDS)-0833, 2021). A site's number counts its element's sites in the structure's order.", "Spin–orbit coupling is left out, which can move the gradients at and beside Ir. In our tests it moved some heavy elements' by next to nothing, and Bi's in Bi₂Se₃ by over half."], "caution": "Some of these results are doubtful; see the notes after them.", "values": {"sites": {"Ca": {"Vzz_1e21_V_per_m2": -2.0, "asymmetry": 0.0, "isotope": "43Ca", "quadrupole_coupling_size_MHz": 1.97, "highest_NQR_line_MHz": 0.423}, "Ir1": {"Vzz_1e21_V_per_m2": 14.2, "asymmetry": 0.2, "Vzz_axis": "at right angles to c", "isotope": "191Ir", "quadrupole_coupling_size_MHz": 279, "highest_NQR_line_MHz": 141}, "Ir2": {"Vzz_1e21_V_per_m2": -9.99, "asymmetry": 0.62, "Vzz_axis": "at right angles to c", "isotope": "191Ir", "quadrupole_coupling_size_MHz": 197, "highest_NQR_line_MHz": 105}, "Si1": {"Vzz_1e21_V_per_m2": 1.21, "asymmetry": 0.0}, "Si2": {"Vzz_1e21_V_per_m2": 2.88, "asymmetry": 0.93}}}, "structure": {"cell": {"a": 7.002, "c": 3.798}, "sites": [["Ca", "1a", 0, 0, 0], ["Ir", "3j", 0.5332, 0.4668, 0], ["Ir", "3k", 0.1989, 0.8011, 0.5], ["Si", "1c", "1/3", "2/3", 0], ["Si", "3k", 0.8038, 0.1962, 0.5]], "relaxed_in": "r²SCAN", "starting_structure": "a calculated one from the Alexandria database"}, "ground_state": {"method": "r²SCAN", "program": "dft", "energy_above_hull_meV_per_atom": 6, "magnetic_order": "none"}, "notes_on_the_results": {"notes": ["By Löwdin's projections in the DFT code, Ir1's d orbitals hold 8.06 electrons, and dxy + dx²−y² − (dxz + dyz)/2 − dz² is +0.05, with z along the axis of Vzz; Ir2's d orbitals hold 8.14 electrons, and dxy + dx²−y² − (dxz + dyz)/2 − dz² is +0.09, with z along the axis of Vzz. These counts move charge from anions to cations, so they compare only between sites with like neighbours, and to about 0.03 electron. A positive imbalance makes Vzz more positive, but uneven p orbitals, which aren't counted, often outweigh it.", "The gradient at Ir1 and Ir2 is less sure than the known error says.", "At Ca, Si1 and Si2, a coarser mesh of k-points may change the gradient by up to a quarter, or by 0.04 × 10²¹ V/m² where it is small.", "Where the asymmetry is near 1, Vzz's sign and axis say little."]}, "run_times": {"this_property": ["r²SCAN single point with electric field gradients (11 atoms, 1,377 k-points): 77 s on 4 vCPUs (Intel Xeon).", "r²SCAN single point with electric field gradients on a coarser k-mesh as a check (11 atoms, 637 k-points): 46 s on 4 vCPUs (Intel Xeon).", "r²SCAN single point (11 atoms, 637 k-points): 24 s on 4 vCPUs (AMD EPYC).", "Together these used 9.8 vCPU-minutes."]}}